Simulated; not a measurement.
{"formula": "CsSm2CuSe4", "space_group": "Cmcm", "property": "orbital make-up of the electronic states", "method": {"name": "r²SCAN+rVV10, with Löwdin's projections of the states", "program": "our DFT code", "known_error": "In our tests on 61 crystals, our DFT code and VASP agreed within 0.05 eV on a centre and 1 point on a share nine times in ten, but another choice of orbitals often changes a share by 10 to 60% of itself, and typically moves a centre by 0.1 eV, or by 0.3 for an early metal's d and 0.7 for a metal's p."}, "notes": ["Our DFT code projects the states on free atoms' orbitals, made orthogonal by Löwdin's method, and our own script averages over energy, so counts and shares are approximate.", "A shell's centre is the mean energy of the middle 80% of its filled states, over all its element's atoms, and its marks are the means around their 10% and 90% points. Its count includes its share of the bonds, so a formally empty shell has one too.", "Energies are from the valence-band top, and states are counted down to −12 eV, or −17 for Cs 5p, Sm 5d and Se 4p. A shell may have gaps between its marks, so its centre is a mean and needn't be a level. Weight in a distant band can pull a mark far out, and the centre too.", "The shares of the highest filled and the lowest empty state are means over any states that are degenerate with them. Those within 0.3 eV can differ, since a flatter band nearby can outweigh that state.", "The rest of the states lies in shells that aren't named, such as most elements' outer s, or in no orbital, as between the atoms. Most metals' empty p shells aren't projected on, so their neighbours' counts and shares take in part of that weight.", "The empty d shell of Cs isn't projected on, so the other atoms' shares take in part of that weight.", "The d shell of Sm is wide enough to take in part of the neighbours' states, so its weight in the filled states can be too high.", "These states are calculated without spin–orbit coupling, which would split Cs 5p and Se 4p.", "The remaining notes are on the crystal's structure and ground state.", "Sm is calculated as trivalent, with its 4f electrons held in the core, so their moment and levels are left out. Its PAW file is pslibrary's, regenerated with an added f projector that was set by agreement with VASP.", "Sm's empty 4f level may really lie below the conduction band, and narrow the gap.", "r²SCAN+rVV10 puts Cu's and Ag's filled d levels too high, so such a compound's gap is typically 0.6 to 1.1 eV too narrow, and can close."], "values": {"filled_shells": {"Cs 5p": {"electrons_per_atom": 6.0, "centre_eV": -8.23, "lower_mark_eV": -8.5, "upper_mark_eV": -7.4}, "Sm 5d": {"electrons_per_atom": 1.9, "centre_eV": null, "lower_mark_eV": null, "upper_mark_eV": -1.3}, "Cu 3d": {"electrons_per_atom": 9.8, "centre_eV": -1.75, "lower_mark_eV": -3.2, "upper_mark_eV": -0.6}, "Se 4p": {"electrons_per_atom": 4.8, "centre_eV": -2.64, "lower_mark_eV": -4.1, "upper_mark_eV": -0.9}}, "shares_within_0.3_eV_of_the_valence_band_top_percent": {"Se 4p": 52, "Cu 3d": 41, "Sm 5d": 3, "the rest": 4}, "shares_within_0.3_eV_of_the_conduction_band_bottom_percent": {"Sm 5d": 78, "Se 4p": 12, "Cu 3d": 1, "the rest": 9}, "shares_of_the_highest_filled_state_percent": {"Se 4p": 56, "Cu 3d": 40, "Sm 5d": 3, "the rest": 2}, "shares_of_the_lowest_empty_state_percent": {"Sm 5d": 76, "Se 4p": 10, "Cu 3d": 3, "the rest": 11}}, "structure": {"cell": {"a": 4.189, "b": 14.672, "c": 14.51}, "sites": [["Cs", "4c", 0, 0.1064, 0.25], ["Sm", "8f", 0, 0.3656, 0.0615], ["Cu", "4c", 0, 0.8341, 0.25], ["Se", "4a", 0, 0, 0], ["Se", "4c", 0, 0.4219, 0.25], ["Se", "8f", 0, 0.2599, 0.6099]], "relaxed_in": "r²SCAN+rVV10", "starting_structure": "a measured one from the Crystallography Open Database"}, "ground_state": {"method": "r²SCAN+rVV10", "program": "our DFT code", "energy_above_hull_meV_per_atom": 0, "magnetic_order_without_4f_moments": "none"}, "notes_on_the_results": {"notes": ["Part of Sm 5d lies far down, among the s bands, which pull its lower mark down to −10.9 eV, and can pull its centre too, which comes out at −3.46 eV, so neither is given as a value.", "The highest energy at which Cs 5p holds most of the states is −7.88 eV, and the next band begins 2.95 eV above that."]}, "run_times": {"this_property": ["Our DFT code, r²SCAN+rVV10 single point with density of states (16 atoms, 147 k-points, 784-point k-mesh for the density of states): 98 s on 16 vCPUs (AMD EPYC)."]}}